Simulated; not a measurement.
{"formula": "C18H17Cl2NO5", "space_group": "P1", "property": "refractive index and optical absorption", "method": {"name": "r²SCAN+rVV10 by independent particles, moved to HSE06's gap, without excitons, local fields, phonons or spin–orbit coupling", "program": "dft", "known_error": "In our tests on three crystals of molecules or rare-gas atoms the refractive index was 6 to 9% too high, partly because their relaxed cells are denser than the measured ones."}, "notes": ["Local fields, which are strong in a molecule or a molecular ion, would lower the index most along its bonds, and can halve the birefringence, though they hardly changed a carbonate's.", "The onsets rest on HSE06's gap, which is too narrow in such crystals, and leave out excitons, which lower a real edge and so take back much of that error, or reverse it. In our two tests, that gap lay 0.3 and 0.4 eV above the measured edge of absorption.", "Coordinates of k are in the reciprocal axes of the conventional cell."], "caution": "Some of these results are doubtful; see the notes after them.", "values": {"refractive_index_at_long_wavelengths": 1.74, "electronic_permittivity": 3.04, "refractive_index_at_589_nm": 1.79, "refractive_index_at_589_nm_by_polarisation": {"at 50° from a": 1.67, "at 49° from a": 1.78, "at 34° from b": 1.92}, "birefringence_at_long_wavelengths": 0.205, "birefringence_at_589_nm": 0.248, "abbe_number": null, "onset_of_direct_absorption_at_1_per_μm_eV": 3.49, "onset_above_band_gap_eV": 1.05, "onset_of_direct_absorption_at_10_per_μm_eV": 3.9, "direct_absorption_at_589_nm_per_μm": 0, "efficiency_of_an_ideal_solar_cell_0.5_μm_thick_by_direct_absorption_percent": 1.9}, "structure": {"cell": {"a": 4.815, "b": 6.432, "c": 14.66, "alpha": 89.31, "beta": 79.65, "gamma": 75.73}, "sites": [["C", "1a", 0, 0, 0], ["C", "1a", -0.0122, 0.1116, 0.1639], ["C", "1a", 0.0248, 0.0445, 0.2613], ["C", "1a", 0.0568, 0.9256, 0.0942], ["C", "1a", 0.0792, 0.4474, 0.8429], ["C", "1a", 0.1075, 0.2634, 0.7904], ["C", "1a", 0.2723, 0.4163, 0.4505], ["C", "1a", 0.3039, 0.5528, 0.5187], ["C", "1a", 0.4079, 0.4302, 0.3593], ["C", "1a", 0.4725, 0.6995, 0.4961], ["C", "1a", 0.5757, 0.5778, 0.3364], ["C", "1a", 0.6103, 0.7132, 0.4048], ["C", "1a", 0.6943, 0.6377, 0.7643], ["C", "1a", 0.7192, 0.4544, 0.712], ["C", "1a", 0.7938, 0.8712, 0.3834], ["C", "1a", 0.8334, 0.8362, 0.8841], ["C", "1a", 0.8713, 0.6344, 0.8302], ["C", "1a", 0.9245, 0.2699, 0.7268], ["H", "1a", -0.0343, 0.1882, 0.3071], ["H", "1a", 0.0076, 0.8071, 0.4028], ["H", "1a", 0.1602, 0.0842, 0.9671], ["H", "1a", 0.1376, 0.3036, 0.4679], ["H", "1a", 0.2186, 0.446, 0.8933], ["H", "1a", 0.2508, 0.958, 0.2632], ["H", "1a", 0.1908, 0.55, 0.5895], ["H", "1a", 0.2676, 0.1178, 0.7994], ["H", "1a", 0.382, 0.3265, 0.3053], ["H", "1a", 0.4962, 0.8058, 0.5495], ["H", "1a", 0.5371, 0.7842, 0.7542], ["H", "1a", 0.5843, 0.4525, 0.6607], ["H", "1a", 0.6792, 0.5893, 0.2651], ["H", "1a", 0.6907, 1.0216, 0.424], ["H", "1a", 0.7601, 0.1958, 0.1652], ["H", "1a", 0.7807, 0.105, 0.0069], ["H", "1a", 0.9204, 0.8188, 0.1218], ["O", "1a", 0.0226, 0.8154, 0.9423], ["O", "1a", 0.1276, 0.9112, 0.6886], ["O", "1a", 0.6532, 1.0012, 0.8758], ["O", "1a", 0.8304, 0.9127, 0.2871], ["O", "1a", 0.7703, 0.0759, 0.6227], ["N", "1a", -0.0574, 0.0722, 0.6753], ["Cl", "1a", 0.194, 0.3066, 0.1273], ["Cl", "1a", 0.4263, 0.7639, 0.0854]], "relaxed_in": "r²SCAN+rVV10", "starting_structure": "a measured one from the Crystallography Open Database"}, "ground_state": {"method": "r²SCAN+rVV10", "program": "dft", "energy_above_hull_meV_per_atom": 326, "magnetic_order": "none"}, "notes_on_the_results": {"notes": ["Every transition is moved up by 0.81 eV, which makes the least direct gap 2.44 eV, as in HSE06. That is also its band gap.", "The transition across r²SCAN+rVV10's least direct gap, at the zone-boundary point k = (0.5, 0, 0.5), is forbidden or nearly so: its Kane energy 2|p|²/m is under 0.01 eV. The first transition at that point whose mean Kane energy is 1 eV or more lies 1.52 eV higher.", "Direct absorption that is under 1 per μm, but can still matter in a thick piece, begins at the least direct gap of 2.44 eV.", "Some polarisation reaches 1 per μm at 3.20 eV, but from 3.28 to 3.47 eV none does, and only at 4.24 eV do they all. The first polarisation lies at 12° from c and the last at 35° from a, 73° apart. In between, the strongest absorption falls back to 0.43 per μm, at 3.43 eV.", "Up to 9 eV, the mean ε₂, smoothed by 0.1 eV, has peaks of 1.5 at 4.0 eV and 4.5 at 6.3 eV.", "The mean index rises by 0.0418 from 656 to 486 nm, for an Abbe number of 18.9, which doesn't count, since the crystal absorbs at or near those wavelengths.", "Sunlight (AM1.5G) offers 7.0 mA/cm² above the band gap of 2.44 eV, of which a film 500 nm thick on a mirror, with no reflection at its front, absorbs 1.0. With only the radiative loss of a perfect absorber with that gap, a film's efficiency would be 1.9%.", "A weaker band lies below the main absorption, and the onset at 1 per μm may be either's.", "The remaining notes are on the crystal's structure and ground state.", "The crystal's relaxation moved far from the starting structure.", "Its volume ends 8% smaller than in the measured structure from which it began. The calculation leaves out thermal and zero-point expansion.", "In our tests on crystals of molecules, so narrow a gap in r²SCAN+rVV10 was typically 25 to 40% narrower than HSE06's, which may itself be too narrow."]}, "run_times": {"this_property": ["HSE06 single point with band energies (43 atoms, 30 k-points, bands at 6 k-points): 29 s on 32 vCPUs (Intel Xeon).", "r²SCAN+rVV10 single point with independent-particle optics (43 atoms, 48 k-points, 24-point k-mesh for the optics, 174 bands, k·p interpolation between the k-points): 41 s on 16 vCPUs (AMD EPYC).", "r²SCAN+rVV10 single point with independent-particle optics (43 atoms, 48 k-points, 1 k-point for the optics, 56 empty bands): 34 s on 16 vCPUs (AMD EPYC).", "Together these used 35 vCPU-minutes."]}}